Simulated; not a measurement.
{"formula": "CaWO4", "space_group": "I4_1/a", "property": "core-level shift in X-ray photoemission", "of": {"line": "O 1s", "reference": "IrO₂, in space group 136"}, "method": {"name": "r²SCAN without spin–orbit coupling, with a core electron taken out of one atom in a supercell of 72 atoms, and the valence electrons relaxed (ΔSCF). Our own script subtracts the reference crystal's result", "program": "VASP 6.6.1, with our DFT code and pydefect 0.10.1 for a charged supercell's images", "known_error": "In our tests on 16 lines of oxides with a gap, 11 shifts were 0.4 to 1.5 eV above the measured ones, by 1.1 on average, and the others, which were Ti's and those of the narrow-gap Bi₂O₂Se, were up to 0.8 below them."}, "notes": ["The hole leaves the supercell charged. The screening part includes a correction of +0.58 eV for its periodic images, with the electrons' permittivity of 3.6 that our DFT code gives in r²SCAN.", "Counted from the valence band's top, as the known error's measurements of such crystals are too, a shift tells as much of that top as of the atom's charge. Counted from the Fermi level, as most spectra are, the line would lie higher by up to that top's real distance from the conduction band. The top is r²SCAN's, whose error differs between kinds of state, so a small shift between two crystals with unlike tops may be the functional's.", "A positive shift is a higher binding energy than the reference's. The initial-state part is from the level's depth in the ground state, and the screening part is positive where the hole is screened less well than in the reference. Satellites, vibrations and surfaces are left out.", "The level's depth is from the crystal's own cell, and the screening part from two runs of the supercell with the same settings, with the hole and without. There the hole's atom is a species of its own, and the others may have softer PAW files.", "The reference was calculated at its measured structure.", "The remaining notes are on the crystal's structure and ground state.", "In a wide-gap oxide of Ti, V, Nb, Ta, Mo or W, the gap in r²SCAN is typically 0 to 15% below the measured edge of absorption, by our tests."], "structure": {"origin_choice": 2, "cell": {"a": 5.243, "c": 11.341}, "sites": [["Ca", "4a", 0, 0.25, 0.125], ["W", "4b", 0, 0.25, 0.625], ["O", "16f", 0.1535, 0.0087, 0.711]], "relaxed_in": "r²SCAN", "starting_structure": "a calculated one from the Materials Project"}, "values": {"binding_energy_from_the_valence_band_top_eV": 528.14, "binding_energy_shift_eV": -1.86, "initial_state_part_eV": -3.5, "screening_part_eV": 1.64, "counted_from": "the valence band's top", "reference_counted_from": "the Fermi level"}, "ground_state": {"method": "r²SCAN", "program": "our DFT code", "energy_above_hull_meV_per_atom": 0, "magnetic_order": "none"}, "notes_on_the_results": {"notes": ["The remaining notes are on the crystal's structure and ground state.", "The crystal's relaxation began in space group C2/c with 12 atoms in the primitive cell, and ended within 0.03 Å of the higher symmetry of space group I4_1/a.", "An estimate puts this formula's other structure higher. It rests on a stored DFT result in our DFT code's r²SCAN+rVV10, shifted by a fit to the scale of our DFT code's r²SCAN. Only the shift depends on a structure that a learned potential relaxed."]}, "run_times": {"this_property": ["Our DFT code, r²SCAN DFPT permittivity and Born charges with their ground state (12 atoms, 60 k-points, 60-point k-mesh for the density and further k-points of its own for the field's response): 8 s on 16 vCPUs (Intel Xeon).", "pydefect, image-charge correction: 2 s on 4 vCPUs (AMD EPYC).", "Its runs, timed or not, include those on its reference."]}}